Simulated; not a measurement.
{"formula": "MnIr2", "space_group": "Cm", "property": "surface energy and work function", "of": {"face": "(0 0 1)", "terminations": ["Ir, with Ir at 0.32 Å and Ir at 2.09 Å beneath it as cut", "Mn, with Ir at 0.37 Å beneath it as cut"]}, "method": {"name": "r²SCAN on a slab", "program": "dft", "known_error": "In our r²SCAN tests on four faces of Fe and Ni, work functions were 0.25 to 1.0 eV too low, and Fe's mean surface energy matched measurement; other magnets' are untested."}, "notes": ["Those differ slightly, which adds to the error of any difference between the runs, and can by itself fail a check.", "The slab was started in the crystal's magnetic order, and no other was tried at the face.", "The surface stress is rough: in our test on one face of a metal, it went from 0.8 to 1.9 N/m with the mesh and the thickness.", "The moments are sizes, for each element's outermost atoms, however deep those lie. Each is within a sphere whose radius is about 0.4 of its atom's shortest bond, so a change in that bond at the face changes the value by that alone.", "The cut breaks 29.7 Mn–Ir (2.69 to 2.72 Å) and 22.3 Ir–Ir (2.69 to 2.74 Å) bonds per nm², for the two new faces together.", "The slab's two sides differ, so its energy and stress are their means, and any pair of numbers is in the order of the terminations.", "The slab is bare and stoichiometric. A learned potential (PET-OMat) chose its cut and starting positions, from which r²SCAN relaxed it, with its middle held. A reconstruction may have been missed, and no other thickness was tried.", "The values leave out spin–orbit coupling.", "The remaining notes are on the crystal's structure and ground state.", "r²SCAN can give a metal moments that are too large, or that the real one lacks, and can choose the wrong order.", "r²SCAN's large moments on Mn made several metals' volumes over 5% too large in our tests."], "caution": "The crystal's structure or ground state is in some doubt; see the notes after the results.", "structure": {"cell": {"a": 9.834, "b": 2.737, "c": 6.424, "beta": 103.56}, "sites": [["Mn", "2a", 0, 0, 0], ["Mn", "2a", 0.3246, 0, 0.6611], ["Ir", "2a", 0.0494, 0, 0.6126], ["Ir", "2a", 0.3836, 0, 0.2775], ["Ir", "2a", 0.6603, 0, 0.3284], ["Ir", "2a", 0.7216, 0, 0.9413]], "relaxed_in": "r²SCAN", "starting_structure": "a calculated one from the Alexandria database", "slab": {"atoms": 24, "thickness_A": 12.5, "surface_cell": {"a": 5.11, "b": 5.47, "gamma": 105.9}}}, "values": {"mean_surface_energy_J_per_m2": 2.53, "work_function_eV": [5.57, 4.71], "mean_tensile_surface_stress_averaged_over_directions_N_per_m": 3.8, "outer_atoms_move_out_from_slab_middle_A": [{"Ir": -0.1}, {"Mn": 0.02}], "moment_within_spheres_of_topmost_atoms_μB": [{"Mn": 3.49}, {"Mn": 4.02}], "their_moment_within_spheres_in_the_crystal_μB": [{"Mn": 3.6}, {"Mn": 3.69}]}, "ground_state": {"method": "r²SCAN", "program": "dft", "energy_above_hull_meV_per_atom": 46, "magnetic_order": "antiferromagnetic"}, "notes_on_the_results": {"notes": ["Another cut of this face gives 2.49 J/m², as the mean of its two sides.", "The remaining notes are on the crystal's structure and ground state.", "In its magnetic order, a distortion strains the crystal by up to 0.4% and shifts atoms by up to 0.03 Å, which is averaged out in the structure that is given."]}, "run_times": {"this_property": ["The learned potential PET-OMat, first guess at the structure, which DFT may not use (12 atoms): 11 s on 4 vCPUs (AMD EPYC).", "The learned potential PET-OMat, screening and relaxations of candidate slabs, 3 runs (at most 96 atoms): from 49 s (1 face) to 5.0 min (14 faces) on 16 vCPUs (AMD EPYC), summing to 7.7 min.", "r²SCAN relaxation in a fixed cell (36 atoms, 35 k-points, spin-polarised, cell with vacuum, 6 steps): 6 s on one H100 GPU.", "r²SCAN relaxation in a fixed cell, 2 runs (spin-polarised, cell with vacuum, 5 steps): 99 s (36 atoms, 35 k-points) and 2.2 min (24 atoms, 56 k-points) on 16 vCPUs (Intel Xeon).", "r²SCAN single point (36 atoms, 80 k-points, spin-polarised, cell with vacuum): 3.7 min on 16 vCPUs (Intel Xeon).", "r²SCAN single point, 3 runs (spin-polarised): from 6 s (24 atoms, 110 k-points, cell with vacuum) to 7 s (12 atoms, 1,280 k-points) on one H100 GPU, summing to 20 s.", "r²SCAN single point (36 atoms, 80 k-points, spin-polarised, cell with vacuum): 17 min on 16 vCPUs (Intel Xeon 6975P-C).", "r²SCAN relaxation in a fixed cell, 3 runs (spin-polarised, cell with vacuum, 5 steps): from 94 s (24 atoms, 56 k-points) to 3.9 min (36 atoms, 42 k-points) on 16 vCPUs, summing to 8.2 min.", "r²SCAN single point, 4 runs (spin-polarised): from 1.9 min (24 atoms, 110 k-points, cell with vacuum) to 3.6 min (36 atoms, 90 k-points, cell with vacuum) on 16 vCPUs (Intel Xeon), summing to 10 min.", "Together these used 14 vCPU-hours and 26 s of an H100.", "These runs were for 6 cuts of its faces together."]}}